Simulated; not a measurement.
{"formula": "LaTaNbIr2", "space_group": "I-4m2", "property": "electric field gradients and quadrupole couplings", "method": {"name": "r²SCAN", "program": "dft", "known_error": "These runs use's own PAW data, which differ from the ground state's."}, "notes": ["The gradients are for atoms at rest. Vzz is the tensor's principal value of largest size. A coupling is the size of eQVzz/h, for the isotope's tabulated quadrupole moment Q (Stone, IAEA, INDC(NDS)-0833, 2021).", "Spin–orbit coupling is left out, which can move the gradients at and beside Ta and Ir. In our tests it moved some heavy elements' by next to nothing, and Bi's in Bi₂Se₃ by over half."], "caution": "Some of these results are doubtful; see the notes after them.", "structure": {"cell": {"a": 4.472, "c": 10.633}, "sites": [["La", "2a", 0, 0, 0], ["Ta", "2c", 0, 0.5, 0.25], ["Nb", "2d", 0, 0.5, 0.75], ["Ir", "4e", 0, 0, 0.3717]], "relaxed_in": "r²SCAN", "starting_structure": "a calculated one from the Alexandria database"}, "values": {"sites": {"La": {"Vzz_1e21_V_per_m2": 4.75, "asymmetry": 0.0, "isotope": "139La", "quadrupole_coupling_size_MHz": 23.7, "highest_NQR_line_MHz": 5.07}, "Ta": {"Vzz_1e21_V_per_m2": 18.9, "asymmetry": 0.0, "isotope": "181Ta", "quadrupole_coupling_size_MHz": 1448, "highest_NQR_line_MHz": 310}, "Nb": {"Vzz_1e21_V_per_m2": 7.35, "asymmetry": 0.0, "isotope": "93Nb", "quadrupole_coupling_size_MHz": 56.9, "highest_NQR_line_MHz": 9.48}, "Ir": {"Vzz_1e21_V_per_m2": -21.1, "asymmetry": 0.18, "Vzz_axis": "along c (towards a neighbouring Ir)", "isotope": "191Ir", "quadrupole_coupling_size_MHz": 416, "highest_NQR_line_MHz": 209}}}, "ground_state": {"method": "r²SCAN", "program": "dft", "energy_above_hull_meV_per_atom": 5, "magnetic_order": "none"}, "notes_on_the_results": {"notes": ["By Löwdin's projections in the DFT code, Ir's d orbitals hold 7.86 electrons, and dxy + dx²−y² − (dxz + dyz)/2 − dz² is −0.04, with z along the axis of Vzz. These counts move charge from anions to cations, so they compare only between sites with like neighbours, and to about 0.03 electron. A positive imbalance makes Vzz more positive, but uneven p orbitals, which aren't counted, often outweigh it.", "The gradient at Ir is less sure than the known error says.", "At La, Ta and Nb, a coarser mesh of k-points may change the gradient by up to a quarter, or by 0.04 × 10²¹ V/m² where it is small."]}, "run_times": {"this_property": ["r²SCAN single point with electric field gradients (5 atoms, 3,888 k-points): 1.7 min on 4 vCPUs (Intel Xeon).", "r²SCAN single point with electric field gradients on a coarser k-mesh as a check (5 atoms, 1,728 k-points): 26 s on 4 vCPUs (Intel Xeon).", "r²SCAN single point (5 atoms, 864 k-points): 22 s on 4 vCPUs (AMD EPYC).", "Together these used 9.9 vCPU-minutes."]}}